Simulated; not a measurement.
{"formula": "Ca3UO6", "space_group": "R-3", "property": "band gap", "method": {"name": "HSE06, without phonons or spin–orbit coupling, but for the values that name the coupling", "program": "dft", "known_error": "In our three tests on gaps that end in an empty f level, HSE06 without spin–orbit coupling lay 0 to 1.1 eV above the measured optical gap."}, "notes": ["The change that spin–orbit coupling makes to the gap is from HSE06 made self-consistent with it."], "structure": {"cell": {"a": 9.623, "c": 11.394}, "sites": [["Ca", "18f", 0.0385, 0.2673, 0.2109], ["U", "3a", 0, 0, 0], ["U", "3b", 0, 0, 0.5], ["O", "18f", 0.0261, 0.181, 0.8862], ["O", "18f", 0.0296, 0.1994, 0.4057]], "relaxed_in": "r²SCAN", "starting_structure": "a calculated one from the Materials Project"}, "values": {"band_gap_eV": 4.16, "gap_type": "direct", "valence_top_at": "Γ", "conduction_bottom_at": "Γ", "least_direct_gap_eV": 4.16, "band_gap_with_spin_orbit_eV": 3.8, "least_direct_gap_with_spin_orbit_eV": 3.8}, "ground_state": {"method": "r²SCAN", "program": "dft", "energy_above_hull_meV_per_atom": 0, "band_gap_eV": 2.51, "band_gap_with_spin_orbit_eV": 2.16, "magnetic_order": "none"}, "run_times": {"this_property": ["HSE06 single point, 2 runs (20 atoms): 25 s (3×3×3 k-mesh) and 26 s (32 k-points) on 16 vCPUs (AMD EPYC).", "HSE06+SOC single point (20 atoms, 3×3×3 k-mesh): 3.6 min on 16 vCPUs (AMD EPYC).", "Together these used 72 vCPU-minutes."]}}